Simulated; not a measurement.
{"step": "Ru(CH3)Cp(CO)2* → Ru(cyclo[CCHCHCHCH])(CH3)(CO)2* + H*", "covered_by": "CO*, 12 in the cell, or 7.5 a nm²", "abbreviations": {"Cp": "cyclopentadienyl, C5H5"}, "face": "Ru(0001)", "about": "Part of a network of reactions for the thermal atomic layer deposition of Ru on itself. The slab was cut from the crystal at rev-vdW-DF2's lattice (a = 2.711, c = 4.276 Å), and is 6.4 Å thick, with its lowest 50% of atoms held. In rev-vdW-DF2's tests of this slab with Cl, CO and an adatom, a finer k-mesh than the energies' moved an energy of adsorption by up to 0.01 eV (0.5%), a wider cell (where the site was the same) by 0.01 eV (0.6%), and more held layers by 0.07 eV (3.3%), where the percentages are of those energies' mean size.", "method": "Plane-wave PAW DFT in our DFT code. rev-vdW-DF2 made the structures and vibrations, from starts that learned potentials proposed, and r²SCAN+rVV10, optB88-vdW and RPBE are single points on those structures. optB88-vdW is close kin to rev-vdW-DF2, so their agreement shows little. RPBE has no dispersion, so it binds large fragments too weakly, to the slab and to each other. A star marks what is adsorbed. Energies are electronic, with no zero-point energy unless they say so. PET-MAD ran with D3 dispersion. The slab is Ru100, with its lowest 50 atoms held, in a cell of 1.59 nm² by 25 Å, with a dipole correction. Its k-mesh is 2×2 shifted for structures and 3×3 shifted for energies, which are extrapolated from a Gaussian smearing of 0.2 eV. Each energy had a search for lower electronic states. rev-vdW-DF2's also tested for a magnet, and the other methods have spin only where it found one. In a bond or a structure the slab's atoms are marked (s) and the layer's (l), and z is from the slab's highest atom under the layer alone. Atoms count as bonded within 1.22 times the sum of their covalent radii plus 0.1 Å, and hollows of different stacking aren't told apart. Wavenumbers are with the slab held still, so by the reduced mass the stretch of a bond to one of its atoms is too low, by up to about half where that atom is much the lighter. The layer is held still too, so the stretch of a heavy atom's bond to one of its light atoms can be several times too low. The layer's copies are spectators, and whatever the equation names is added to them. Every structure has that same count, which stay whole on the slab but are arranged anew, and its energy is taken against the layer alone, as its own search arranged it, which needn't be the lowest way. What is added can squeeze the spectators into the rest of a small cell, which can cost more than on a wide face at this coverage. Only a metal atom that is added, bare or in a complex, may bond to spectators, and not if one of its ligands is their like. Any other bond to one counts as another species, and so as another step. Whether such a layer would form, or last at a process's temperature, isn't tested here. Each reactant and product is at its lowest found, in a cell of its own with the whole layer. But Ru(CH3)Cp(CO)2* was sought by landing the free molecule, so a lower form may lie behind a barrier. A path may pass through such a form, and the values still count from the given one.", "the_layer_alone_in_rev-vdW-DF2": {"copies_by_their_bonds": {"C to 1 Ru": 9, "C to 3 Ru": 3}}, "search": "The learned potential PET-MAD began 18 scans and 40 guesses with the bonds half made, tried tops in 64 further arrangements of the spectators, and refined the lowest. DFT tried 3 of its lowest paths, and a lower one may exist. Moves between sites, of the spectators too, are taken to be faster than the step.", "known_errors": ["Against 15 barriers of small molecules on Ru, Rh, Ir and NiAl, derived from measurements (three are those of functionals that match molecular beams, one of them RPBE), the mean absolute error was 0.41 eV (46% of the mean size) in rev-vdW-DF2, 0.50 (55%) in r²SCAN+rVV10, 0.35 (39%) in optB88-vdW and 0.16 (18%) in RPBE. On average rev-vdW-DF2 put the 7 from the gas 0.56 eV (77%) too low, the 5 splittings on the surface 0.29 eV (31%) too low and the 3 recombinations 0.28 eV (22%) too high. In rev-vdW-DF2, 29 differences between them of over 0.2 eV (0.87 on average) were 58% off, and 86% had the right sign. So rev-vdW-DF2 missed our pass mark (0.2 eV and 25%, with differences under 50% off and 85% right in sign). RPBE met it. Trends between faces are barely tested. No measured case had a halogen, a precursor or a large ligand, or was on Mo or a silicide.", "In all 26 whole reactions that were checked against tabulated enthalpies (of metal halides, carbonyls and RuO₄), all four methods put the way from the gaseous precursor to the film too far uphill, by a mean 1.6 to 1.9 eV a molecule (47% to 57% of the mean size). Their spread doesn't show this error, and how it's shared among the steps is unknown.", "That check is of clean faces. Among spectators only two values were checked, water's binding among O on Ru and CO's barrier to burning among O on Rh (with 0.44 of a layer, against the measured 0.5), and the mean absolute error was 0.18 eV (20% of the mean size) in rev-vdW-DF2, 0.33 (37%) in r²SCAN+rVV10, 0.18 (21%) in optB88-vdW and 0.27 (30%) in RPBE. These are too few for a pass.", "A lower arrangement may exist. A fragment that is no step's reactant has seldom had such a start.", "Of 161 random states and tops on covered faces, a search twice as long from another seed found one lower by over 0.1 eV for 29 (18%), by 1.12 eV at most, and only a higher one for 25. It found one for 1 of the 2 that had none.", "In 14 random cases with no spin in the narrower cells, VASP's r²SCAN+rVV10 gave the saddles' heights over their two ends within 0.008 eV of this program's on average (1.0% of their mean size), and 0.04 eV at worst."], "outcome": "The top is a saddle that was converged on DFT's forces, with a negative curvature along its mode. DFT relaxations from its two sides gave the structures before and after it. Those could stop at 0.05 eV/Å, so either may be a shelf and no true minimum.", "top_above_the_reactants_eV": {"covered": {"rev-vdW-DF2": 0.63, "r²SCAN+rVV10": 0.67, "optB88-vdW": 0.78, "RPBE": 0.91, "range": "0.28 eV, 37% of their mean size (0.15 eV without RPBE)"}, "clean": {"rev-vdW-DF2": 0.19, "r²SCAN+rVV10": 0.18, "optB88-vdW": 0.3, "RPBE": 0.37}}, "top_above_the_free_molecule_eV": {"covered": {"rev-vdW-DF2": -1.92, "r²SCAN+rVV10": -2.3, "optB88-vdW": -1.44, "RPBE": 2.31, "range": "4.61 eV, 231% of their mean size (0.86 eV without RPBE)", "signs": "differ, but only by RPBE's"}, "clean": {"rev-vdW-DF2": -2.64, "r²SCAN+rVV10": -3.15, "optB88-vdW": -2.34, "RPBE": -0.04}}, "rise_of_the_top_from_the_clean_face_eV": {"rev-vdW-DF2": 0.72, "r²SCAN+rVV10": 0.85, "optB88-vdW": 0.89, "RPBE": 2.36, "range": "1.64 eV, 136% of their mean size (0.17 eV without RPBE)", "signs": "agree"}, "entrance": "PET-MAD pressed the molecule through the layer onto the slab and lifted it off in several ways, and DFT relaxed only the highest point of the lowest one or two, with the height of its centre held and springs that keep its bonds from stretching far, which can raise it. A point whose layer then moved by over 0.8 Å is passed over, so the easiest way in may be lower. It lay 4.6 Å from the slab, and at 0.04 eV against the free molecule in rev-vdW-DF2. So no clear barrier over the gas was seen, but the potential may hide one further in. The layer moved by up to 0.4 Å in that relaxation, so a point further in may lie higher.", "rates": {"about": "By transition-state theory, at kT/h over the highest in free energy of the top and the two sides, with no tunnelling, diffusion or count of equivalent paths. Where two fragments meet, a constant is per site, and is to be multiplied by both coverages. The adsorbate's atoms vibrate harmonically on a rigid slab, with imaginary modes and those under 50 cm⁻¹ raised to that, which understates the entropy of what is loosely bound. They leave out the layer's own vibrations and the entropy of its arrangements. The products apart have no energy here, so no rise to them is counted.", "°C": [200, 300, 400], "forward": {"rev-vdW-DF2_zero_point_change_to_the_top_eV": -0.17, "rev-vdW-DF2_prefactor_over_the_top_at_300_°C_per_s": "3.4e+12", "log10_rate_constant_per_s": {"rev-vdW-DF2": [7.7, 8.6, 9.2], "r²SCAN+rVV10": [7.1, 8.1, 8.9], "optB88-vdW": [6.0, 7.2, 8.1], "RPBE": [4.6, 6.1, 7.1], "range": [3.1, 2.5, 2.1], "range_without_RPBE": [1.7, 1.4, 1.1]}}, "from_the_gas": {"about": "Of an ideal gas that is trapped at every collision, and then either leaves or takes this step, on 15 sites a nm². It assumes a free way to where the path begins, which may be a ready hole in the layer, so the real chance may be orders of magnitude lower.", "collisions_per_site_and_s_at_10_Pa": [5200.0, 4800.0, 4400.0], "log10_chance_per_collision_if_the_way_in_is_free": {"rev-vdW-DF2": [0.0, 0.0, 0.0], "r²SCAN+rVV10": [0.0, 0.0, 0.0], "optB88-vdW": [0.0, 0.0, 0.0], "RPBE": [-30.7, -26.6, -23.6], "range": [30.7, 26.6, 23.6], "range_without_RPBE": [0.0, 0.0, 0.0]}}}, "in_rev-vdW-DF2": {"apart": {"Ru(CH3)Cp(CO)2*": "Ru to 3 Ru; C to 3 Ru (×2); O to 1 Ru (×2)", "H*": "H to 3 Ru"}, "along_the_path": {"before": {"eV_against_the_top_on_the_structures_mesh": -0.62, "parting_C14–H15_Å": 1.09, "bonded": "Ru to 3 Ru; C to 3 Ru (×2); O to 1 Ru (×2)"}, "top": {"eV_against_the_top_on_the_structures_mesh": 0.0, "parting_C14–H15_Å": 1.52, "bonded": "Ru to 3 Ru; C to 1 Ru; H to 1 Ru; C to 3 Ru (×2); O to 1 Ru (×2)"}, "after": {"eV_against_the_top_on_the_structures_mesh": -0.46, "parting_C14–H15_Å": 2.33, "bonded": "Ru to 3 Ru; C to 1 Ru; H to 3 Ru; C to 3 Ru (×2); O to 1 Ru (×2)"}}, "at_the_top": {"bonds_to_the_slab_Å": {"Ru1–Ru(s)": [2.74, 2.77, 2.87], "C14–Ru(s)": [2.13], "H15–Ru(s)": [1.7], "C16–Ru(s)": [2.19, 2.25, 2.25], "O17–Ru(s)": [2.16], "C18–Ru(s)": [2.18, 2.25, 2.32], "O19–Ru(s)": [2.16]}, "own_bonds_Å": {"Ru1–C2": 2.18, "Ru1–C6": 2.29, "Ru1–C8": 2.24, "C6–C8": 1.42, "Ru1–C10": 2.26, "C8–C10": 1.44, "Ru1–C12": 2.32, "C10–C12": 1.41, "Ru1–C14": 2.31, "C6–C14": 1.45, "C12–C14": 1.45, "Ru1–C16": 1.98, "C16–O17": 1.25, "Ru1–C18": 1.98, "C18–O19": 1.24}, "bader_charge_e": -0.73, "bader_charges_e": {"Ru1": 0.73, "C2": -0.15, "C6": -0.07, "C8": -0.08, "C10": -0.08, "C12": -0.08, "C14": -0.24, "C16": 0.41, "O17": -1.04, "C18": 0.43, "O19": -1.04}, "work_function_eV": {"the_layer_alone": 6.45, "with_it": 5.8}, "wavenumbers_cm-1": "915i 67 87 97 133 150 157 176 188 211 222 253 286 300 311 339 343 361 378 414 428 475 476 561 562 588 608 803 807 811 812 815 823 877 902 985 1037 1046 1103 1156 1194 1269 1332 1376 1391 1404 1424 1440 1463 1668 2979 3083 3090 3094 3146 3159 3168", "to_the_nearest_spectators_Å": ["H7–O(l) 2.35", "H15–C(l) 2.39", "H15–C(l) 2.66"], "structure_Å": "Ru1 0.00 0.00 2.24; C2 1.45 0.80 3.66; H3 0.90 1.43 4.38; H4 2.19 1.41 3.15; H5 1.94 -0.04 4.16; C6 -1.15 -1.88 2.89; H7 -0.79 -2.87 2.66; C8 -0.76 -1.13 4.03; H9 -0.09 -1.46 4.82; C10 -1.44 0.14 3.97; H11 -1.39 0.94 4.72; C12 -2.24 0.15 2.81; H13 -2.90 0.98 2.51; C14 -2.03 -1.08 2.06; H15 -3.35 -1.34 1.37; C16 0.19 1.83 1.51; O17 0.17 2.97 2.01; C18 1.63 -0.88 1.55; O19 2.65 -1.42 2.00; Ru(s) 0.30 -1.50 -0.06; Ru(s) -1.11 0.93 -0.08; Ru(s) 1.63 0.91 0.06; Ru(s) -2.37 -1.41 -0.01; Ru(s) 0.29 3.28 -0.13; Ru(s) 3.02 -1.45 -0.12; O(l) -2.41 -4.57 2.64; C(l) -5.04 -3.03 1.43; C(l) -5.78 -0.28 1.58"}}, "notes": ["In RPBE the reactant lies above the free molecule at this structure, so barriers and rates from that state mean little there."], "doubts": ["Some of these results are doubtful; see the notes after them."], "notes_on_the_results": {"doubts": ["On PET-MAD 16 of 112 starts of Ru(CH3)Cp(CO)2* on the clean face broke up, so it may split as it lands. Its state is only the lowest that stayed whole."]}, "run_times": ["a search for a fragment's layers with the learned potential PET-MAD (162 atoms): 6,387 s on 16 vCPUs (Intel Xeon).", "anneals by molecular dynamics, and relaxations with a learned potential, and not DFT (124 atoms): 108 s on one shared H100.", "relaxations with a learned potential, and not DFT (124 atoms): 2 s on one shared H100.", "rev-vdW-DF2 relaxation of a slab in our DFT code, 4 runs (124 atoms): 232 to 694 s each on 16 vCPUs (AMD EPYC).", "rev-vdW-DF2 single point on a slab in our DFT code, with a search for lower electronic states, 3 runs (124 to 143 atoms): 62 to 3,045 s each on 16 vCPUs (AMD EPYC, Intel Xeon).", "a search for a fragment's poses with the learned potential PET-MAD (119 atoms): 1,992 s on 16 vCPUs (Intel Xeon).", "a search for a step's saddles with the learned potential PET-MAD, 2 runs (119 to 143 atoms): 722 to 880 s each on 16 vCPUs (AMD EPYC, Intel Xeon).", "a search for a fragment's poses among spectators with the learned potential PET-MAD (143 atoms): 1,389 s on 16 vCPUs (AMD EPYC).", "rev-vdW-DF2 search for a saddle and its ends in our DFT code, with the learned potential PET-MAD choosing the steps (143 atoms): 4,603 s on 16 vCPUs (Intel Xeon).", "r²SCAN+rVV10 single point on a slab in our DFT code, with a search for lower electronic states, 2 runs (124 to 143 atoms): 342 to 418 s each on 16 vCPUs (AMD EPYC).", "optB88-vdW single point on a slab in our DFT code, with a search for lower electronic states, 2 runs (124 to 143 atoms): 107 to 190 s each on 16 vCPUs (AMD EPYC, Intel Xeon).", "RPBE single point on a slab in our DFT code, with a search for lower electronic states, 2 runs (124 to 143 atoms): 328 to 352 s each on 16 vCPUs (Intel Xeon).", "rev-vdW-DF2 force constants of an adsorbate by finite differences in our DFT code, 4 runs (143 atoms): 1,083 to 4,355 s each on 16 vCPUs (AMD EPYC, Intel Xeon)."]}